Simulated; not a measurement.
{"formula": "Sc2ZrSnB", "space_group": "P4/mmm", "property": "Bader charges", "method": {"name": "r²SCAN, with Bader's analysis of the density", "program": "our DFT code", "known_error": "In our tests on over 100 crystals, our DFT code's and VASP's mean charges of an element differed by 0.01 e in the median, and by about 0.3 e at most, in perchlorates, where our DFT code's match a calculation with all the electrons."}, "notes": ["A Bader charge is not an oxidation state: in a salt it's usually smaller, and in an alloy it also counts how the atoms share the space.", "Our own script averages the atoms' charges, and gives any maximum of the density on a bond between two like atoms of a non-metal or metalloid to those atoms.", "Electrons between the atoms, as in an electride, count as an atom's unless the density has a maximum there.", "The values leave out spin–orbit coupling."], "values": {"mean_charges_e": {"Sc": 1.5, "Zr": 1.35, "Sn": -1.95, "B": -2.39}, "mean_basin_volumes_Å3": {"Sc": 11.9, "Zr": 17.0, "Sn": 39.5, "B": 19.3}}, "structure": {"cell": {"a": 4.621, "c": 4.665}, "sites": [["Sc", "2e", 0, 0.5, 0.5], ["Zr", "1a", 0, 0, 0], ["Sn", "1c", 0.5, 0.5, 0], ["B", "1b", 0, 0, 0.5]], "relaxed_in": "r²SCAN", "starting_structure": "a calculated one from the Alexandria database"}, "ground_state": {"method": "r²SCAN", "program": "our DFT code", "energy_above_hull_meV_per_atom": 76, "magnetic_order": "none"}, "run_times": {"this_property": ["Our DFT code, r²SCAN single point with Bader charges (5 atoms, 864 k-points): 9 s on 4 vCPUs (AMD EPYC)."]}}